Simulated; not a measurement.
{"formula": "RbTlGa2Cl8", "space_group": "R-3", "property": "band gap", "method": {"name": "HSE06, without phonons or spin–orbit coupling, but for the values that name the coupling", "program": "dft"}, "notes": ["HSE06's band edges were sought on its k-mesh, at points where the ground state's bands lie at or near their edges, and where its own levels pointed to a narrower gap. So a place that symmetry doesn't fix is usually taken from those bands, and is only rough.", "The change that spin–orbit coupling makes to the gap is from HSE06 made self-consistent with it.", "In our tests on five halides of Tl or Pb, HSE06's gap with the coupling was 0.4 to 1.0 eV narrower than the measured one.", "Coordinates of k are in the reciprocal axes of the conventional cell."], "values": {"band_gap_eV": 5.87, "gap_type": "indirect", "valence_top_at": "near k = (0.2, 0.4, 1)", "conduction_bottom_at": "Γ", "least_direct_gap_eV": 6.16, "least_direct_gap_at": "zone-boundary point k = (0, 0, 1.5)", "band_gap_with_spin_orbit_eV": 5.74, "least_direct_gap_with_spin_orbit_eV": 5.84}, "structure": {"cell": {"a": 6.78, "c": 26.29}, "sites": [["Rb", "3a", 0, 0, 0], ["Tl", "3b", 0, 0, 0.5], ["Ga", "6c", 0, 0, 0.2374], ["Cl", "6c", 0, 0, 0.1548], ["Cl", "18f", -0.0043, 0.4242, 0.9332]], "relaxed_in": "r²SCAN+rVV10", "starting_structure": "a calculated one from the Alexandria database"}, "ground_state": {"method": "r²SCAN+rVV10", "program": "dft", "energy_above_hull_meV_per_atom": 5, "band_gap_eV": 5.08, "band_gap_with_spin_orbit_eV": 4.99, "magnetic_order": "none"}, "notes_on_the_results": {"on_the_method": {"known_error": "In our tests on ten ionic halides to which it gave 4 to 6 eV, HSE06 was 1.1 to 2.6 eV narrower than the measured band gap."}}, "run_times": {"this_property": ["HSE06 single point with band energies, 2 runs (12 atoms): 10 s (16 k-points, bands at 3 k-points) and 11 s (25 k-points, bands at 4 k-points) on 16 vCPUs (AMD EPYC).", "HSE06+SOC single point with band energies (12 atoms, 16 k-points, bands at 3 k-points): 60 s on 16 vCPUs (AMD EPYC).", "Together these used 22 vCPU-minutes."]}}